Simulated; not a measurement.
{"formula": "CsPrS2", "space_group": "R-3m", "property": "point defect", "of": {"defect": "Zr on Pr's site"}, "method": {"name": "DD-RSH-CAM supercell at one k-point, with the atoms held where r²SCAN+rVV10 left them after a search in PBEsol, and corrected for its size", "program": "VASP 6.6.1, with our DFT code for the band gap and the permittivities, and pydefect 0.10.1 for the correction", "known_error": "Seventeen donors' levels were 0.19 eV from measured ones on average, but the six deeper than 0.1 eV were 0.4 off and the worst 1.7."}, "notes": ["Charges from +1 to −3 were calculated, in a supercell of 48 atoms whose images lie 12.0 Å apart. There, at one mean-value k-point, away from Γ, VASP relaxed 17 defect structures with PBEsol, and then, with r²SCAN+rVV10, the best at each charge that the defect held. A relaxation stops, often at its first step in the second functional, once it is predicted to gain under 4 meV more in the first or 8 meV in the second, and that gain is counted. One that runs out of steps may have up to 50 meV left. The size correction (after Kumagai and Oba) uses a static permittivity of 8.7 to 14.5 by axis.", "Only the nearest neighbours are listed, so longer bonds may be left out.", "The remaining notes are on the crystal's structure and ground state.", "Pr is calculated as trivalent, with its 4f electrons held in the core, so their moment and levels are left out. Its PAW file is pslibrary's, regenerated with an added f projector that was set by agreement with VASP.", "The gap in r²SCAN+rVV10 is usually too narrow, but the 4f levels that are left out, above all Pr's and Tb's, can really lie inside a wide gap, and make the real one narrower still."], "caution": "Some of these results are doubtful; see the notes after them.", "structure": {"cell": {"a": 4.242, "c": 24.194}, "sites": [["Cs", "3a", 0, 0, 0], ["Pr", "3b", 0, 0, 0.5], ["S", "6c", 0, 0, 0.23]], "relaxed_in": "r²SCAN+rVV10", "starting_structure": "a calculated one from the Materials Project"}, "values": {"host_band_gap_eV": 3.72, "stable_charges": [1, 0], "further_charges_may_be_stable": true, "transition_levels": [{"charges": "+1/0", "above_valence_band_eV": 3.37, "below_conduction_band_eV": 0.35}]}, "ground_state": {"method": "r²SCAN+rVV10", "program": "our DFT code", "energy_above_hull_meV_per_atom": 0, "magnetic_order_without_4f_moments": "none"}, "notes_on_the_results": {"notes": ["VASP then ran DD-RSH-CAM on five of the defect's structures and on the perfect cell, with the atoms held. Those are the states that were stable in r²SCAN or might become so, with any other spin that lay lowest in PBEsol but that neither of the two could hold, and the hybrid hasn't tested any other charge. The valence-band top is the perfect cell's highest level, moved by r²SCAN's step from its k-point to the true top, and the gap of 3.7 eV is DD-RSH-CAM's by our DFT code. The 4f electrons of Pr are held in the core, so any band edge, level or trapping that they would bring is left out. DD-RSH-CAM's share of exact exchange falls from 100% at short range to 22% at long range, which is the inverse of the crystal's electronic permittivity, and is half way between at 0.4 Å.", "As the Fermi level rises through the gap, the defect's charge goes from +1 to 0. (+1/0) lies 3.37 eV above the valence-band top and 0.35 eV below the conduction-band bottom. No negative state was found to be stable in the gap (but no starting structure put a second electron into the first one's distortion).", "Counting from the valence-band top, the study from r²SCAN+rVV10's energies, in HSE06's gap of 3.0 eV, has (+1/0) at 2.67 eV. That puts (+1/0) 0.34 eV below HSE06's conduction-band bottom. That study's energy at a charge of 0 isn't plain r²SCAN's, whose self-interaction tends to spread a carrier. The trapped electron's energy is taken from its orbital, as calculated in the same structure without that carrier.", "At a charge of +1, it has 6 S at 2.64 Å, where Pr had 6 S at 2.89 Å. At a charge of 0, with one unpaired electron and 74% of the atoms' spin on one Zr, it has 6 S at 2.66 to 2.70 Å, where Pr had 6 S at 2.89 Å.", "In DD-RSH-CAM some of the charge is in a band at a charge of −1 and −2, so those are left out.", "With self-interaction taken out, the study in r²SCAN traps an electron 0.34 eV from the conduction-band bottom, at a charge of 0. Methods can differ by half an eV or more on such a carrier, even on one structure.", "Where Zr has a partly filled d or f shell, its levels are less sure, since its structures and spins come from semilocal functionals, and a hybrid too can misplace such a shell. At a charge of −1 the extra electrons spread widely from each of the search's usual starting structures that settled in PBEsol, whose conduction band lies too low. So three distorted starting structures were relaxed again at a k-point where that band lies 0.29 eV higher. None gave a settled structure with those electrons localised in the gap. A DX centre isn't ruled out.", "Another form of this crystal is 3 meV per atom lower, so this one may be unstable to a distortion that this supercell can't hold."]}, "run_times": {"this_property": ["Our DFT code, r²SCAN DFPT permittivity and Born charges with their ground state (4 atoms, 196 k-points, 256-point k-mesh for the field's response in a reduced basis, 672-point k-mesh for the sum of the electric susceptibility): 2.2 min on 4 vCPUs (AMD EPYC).", "Our DFT code, RPA@r²SCAN dielectric matrix at one q-point with its ground state (4 atoms, 4 k-points, 1,128 empty bands, 150 eV screening cutoff): 9 s on 16 vCPUs (Intel Xeon).", "Our DFT code, DD-RSH-CAM single point (4 atoms, 81 k-points): 33 s on 16 vCPUs (Intel Xeon).", "Our DFT code, DD-RSH-CAM's screened stand-in single point with band energies (4 atoms, 81 k-points, bands at 1 k-point): 36 s on 16 vCPUs (Intel Xeon).", "Our DFT code, r²SCAN single point, 2 runs (4 atoms): 6 s (81 k-points) and 9 s (392 k-points) on 4 vCPUs (Intel Xeon).", "Our DFT code, r²SCAN single point with band energies, 3 runs (4 atoms): from 6 s (81 k-points, bands at 50 k-points) to 6 s (196 k-points, bands at 4 k-points) on 4 vCPUs (Intel Xeon), summing to 18 s.", "Our DFT code, HSE06 single point with band energies (4 atoms, 81 k-points, bands at 1 k-point): 16 s on 16 vCPUs (Intel Xeon).", "Our DFT code, r²SCAN DFPT Γ-point phonons, permittivity and Born charges with their ground state (4 atoms, 196 k-points, 256-point k-mesh for the field's response in a reduced basis, 672-point k-mesh for the sum of the electric susceptibility): 1.8 min on 16 vCPUs (Intel Xeon).", "pydefect, finite-size charge corrections, 27 runs: 1 to 4 s each on 4 vCPUs, summing to 59 s.", "Its runs, timed or not, include those on the perfect crystal, and the semilocal search for the defect's structures."]}}